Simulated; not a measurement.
{"formula": "Zr2AlC", "space_group": "P6_3/mmc", "property": "vacancy", "of": {"defect": "C vacancy", "charge": 0}, "method": {"name": "r²SCAN supercell, relaxed in a fixed cell", "program": "dft", "known_error": "In 25 pure metals the vacancy's energy was 0.3 eV from the measured one on average and up to 1.1 eV off; no alloy or metallic compound was checked, and of magnetic compounds only two oxides, whose O vacancies were 0.3 and 0.9 eV too high."}, "notes": ["It is in a supercell of 72 atoms that repeats every 10.0 Å.", "In the compound the chemical potential of C is at most its element's, and wherever it is lower, the vacancy costs less by as much."], "structure": {"cell": {"a": 3.319, "c": 14.583}, "sites": [["Zr", "4f", "1/3", "2/3", 0.5868], ["Al", "2c", "1/3", "2/3", 0.25], ["C", "2a", 0, 0, 0]], "relaxed_in": "r²SCAN", "starting_structure": "a calculated one from the Materials Project"}, "values": {"formation_energy_with_its_atom_put_in_its_element_eV": 3.32, "the_same_with_no_atom_moved_eV": 3.45, "element_as": "graphite (space group P6_3/mmc)", "change_of_net_moment_muB": 0.0}, "ground_state": {"method": "r²SCAN", "program": "dft", "energy_above_hull_meV_per_atom": 47, "magnetic_order": "none"}, "notes_on_the_results": {"notes": ["Relaxing moves the nearest atoms: 6 Zr by 0.05 Å outwards.", "A learned potential (PET-OMat) gave DFT its first guess, and found no other low minimum by pushing the atoms around this vacancy."]}, "run_times": {"this_property": ["The learned potential PET-OMat, relaxations of a supercell with a vacancy (71 atoms, 1 defect position): 26 s on 16 vCPUs (AMD EPYC).", "r²SCAN relaxation in a fixed cell, 2 runs (18 k-points, 4 steps): 29 s (72 atoms) and 34 s (71 atoms) on 16 vCPUs (Intel Xeon).", "r²SCAN single point, 4 runs (71 atoms): from 21 s (18 k-points) to 3.0 min (144 k-points) on 16 vCPUs (Intel Xeon), summing to 5.4 min.", "r²SCAN single point (8 atoms, 162 k-points): 10 s on 4 vCPUs (Intel Xeon Platinum 8124M).", "r²SCAN single point (8 atoms, 1,296 k-points): 23 s on 4 vCPUs (Intel Xeon Platinum 8375C).", "Together these used 1.9 vCPU-hours.", "Its runs, timed or not, include those on the perfect crystal, but not any shared ones behind its element's energy."]}}